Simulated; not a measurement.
{"formula": "KCoSnO4", "space_group": "P2/m", "property": "Bader charges", "method": {"name": "r²SCAN+U (U = 2.3 eV on Co), with Bader's analysis of the density", "program": "our DFT code", "known_error": "In our tests on over 100 crystals, our DFT code's and VASP's mean charges of an element differed by 0.01 e in the median, and by about 0.3 e at most, in perchlorates, where our DFT code's match a calculation with all the electrons."}, "notes": ["Sites are numbered by element in the order of the structure's list, and are given only where an element's atoms differ by 0.05 e or more.", "A Bader charge is not an oxidation state: in a salt it's usually smaller, and in an alloy it also counts how the atoms share the space.", "Our own script averages the atoms' charges, and gives any maximum of the density on a bond between two like atoms of a non-metal or metalloid to those atoms.", "The values leave out spin–orbit coupling.", "The remaining notes are on the crystal's structure and ground state.", "In a compound of low-spin Fe, Co or Ni without moments, the gap in r²SCAN+U can be too wide as well as too narrow."], "structure": {"cell": {"a": 5.149, "b": 3.053, "c": 6.282, "beta": 90.98}, "sites": [["K", "1a", 0, 0, 0], ["Co", "1c", 0, 0, 0.5], ["Sn", "1h", 0.5, 0.5, 0.5], ["O", "2m", 0.3206, 0, 0.6652], ["O", "2n", 0.145, 0.5, 0.3416]], "relaxed_in": "r²SCAN+U (U = 2.3 eV on Co)", "starting_structure": "a calculated one, made by putting other elements into a structure from the Materials Project or the Crystallography Open Database and relaxing it with the learned potential PET-OMat"}, "values": {"mean_charges_e": {"K": 0.87, "Co": 1.46, "Sn": 2.51, "O": -1.21}, "charges_of_unlike_sites_e": {"O1": -1.25, "O2": -1.17}, "mean_basin_volumes_Å3": {"K": 19.0, "Co": 7.6, "Sn": 10.2, "O": 14.2}}, "ground_state": {"method": "r²SCAN+U", "program": "our DFT code", "energy_above_hull_meV_per_atom": 34, "magnetic_order": "none"}, "notes_on_the_results": {"notes": ["The basins leave out 5% of the cell, where the density is under 0.001 electrons per bohr³."]}, "run_times": {"this_property": ["Our DFT code, r²SCAN+U single point with Bader charges (7 atoms, 378 k-points): 35 s on 4 vCPUs (Intel Xeon)."]}}